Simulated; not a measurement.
{"formula": "Ag3RuCl8", "space_group": "C222", "property": "magnetic ground state among collinear orders", "method": {"name": "r²SCAN+rVV10", "program": "dft", "known_error": "On oxides and halides that come out as metals without a U in our tests, it told rightly whether a magnet has a net moment or is an antiferromagnet in 25 of 44, and gave moments to 32 of 38 that have no magnetic order. Its competing phases and elements may have used any of our builds. Put on one zero, their energies agreed within 0.13 meV per atom in nine of ten, but about one magnetic run in fifty ended in another state."}, "notes": ["The moments are spins alone, and a site's is that within a sphere whose radius is about 0.4 of its atom's shortest bond. That holds only a third to three quarters of a 4d or 5d ion's spin.", "A label such as Ag1 counts that element's sites, in the structure's order.", "Without a U, r²SCAN+rVV10 can turn an insulating oxide or halide with moments into a metal.", "r²SCAN+rVV10 can give a metal moments that are too large, or that the real one lacks, and can choose the wrong order."], "caution": "Some of these results are doubtful; see the notes after them.", "structure": {"cell": {"a": 6.953, "b": 10.767, "c": 7.678}, "sites": [["Ag", "2a", 0, 0, 0], ["Ag", "4k", 0.25, 0.25, 0.7594], ["Ru", "2d", 0, 0, 0.5], ["Cl", "4g", 0, 0.2314, 0], ["Cl", "4h", 0, 0.2186, 0.5], ["Cl", "8l", 0.2394, -0.0026, 0.7118]], "relaxed_in": "r²SCAN+rVV10", "starting_structure": "a calculated one from the Alexandria database"}, "values": {"magnetic_order": "ferromagnetic", "kind_of_order_is_decided_in_this_method": true, "net_moment_μB_per_formula_unit": 2.23, "magnetisation_T": 0.091, "site_moments_μB": {"Ag1": 0.19, "Ru": 1.15, "Cl1": 0.07, "Cl2": 0.03, "Cl3": 0.08}, "spin_polarisation_at_fermi_level_percent": -60, "list_of_orders": [{"order": "parallel spins", "energy_meV_per_magnetic_atom": 0}, {"order": "spins opposed in all of the Ru–Ru pairs at 6.41 Å and none at 7.68 Å", "energy_meV_per_magnetic_atom": 7.1}, {"order": "spins opposed in half of the Ru–Ru pairs at 6.41 Å and all at 7.68 Å", "energy_meV_per_magnetic_atom": 7.4}, {"order": "spins opposed in none of the Ru–Ru pairs at 6.41 Å and all at 7.68 Å", "energy_meV_per_magnetic_atom": 15.3}]}, "ground_state": {"method": "r²SCAN+rVV10", "program": "dft", "energy_above_hull_meV_per_atom": 18}, "notes_on_the_results": {"notes": ["By their coarse meshes of k-points, the list's energies can be several meV off.", "The polarisation is averaged over about 0.1 eV, and is negative since it favours the minority spin.", "Another structure of this formula, one built by analogy with a form of Ag₃PuCl₈, in space group R-3m, lies 17 meV per atom below the crystal.", "This is the lowest state found from 13 collinear starts. The list's distances and energies, per Ru, are from rougher runs with fewer k-points, on the structure relaxed from parallel spins. With the two compared states relaxed and with the full k-points, the best other state (spins opposed in half of the pairs at 6.41 Å and all at 7.68 Å) lies 4.8 meV per Ru higher. The list leaves out the state without moments, which lies at +285.", "The ground state leaves out spin–orbit coupling, which is strong on Ru, and can change or remove the moments, and with them the order and any gap."]}}